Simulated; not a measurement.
{"formula": "Co4GaSe8", "space_group": "F-43m", "property": "electron–phonon coupling and superconductivity", "method": {"name": "An attempt at harmonic phonons and their coupling to the electrons by linear response in r²SCAN, without spin–orbit coupling, and then at the isotropic Eliashberg equations, with an assumed μ* of 0.13, the conventional value (arXiv:cond-mat/9604124), which we take at the phonons' root mean square energy", "program": "dft"}, "notes": ["The DFT code relaxed the crystal again in r²SCAN, where its volume is the same. Linear response gave its harmonic phonons and their coupling to the electrons, on a mesh that stands for a supercell 14 Å wide. The electrons' smearing of 0.4 eV, with which the phonons were calculated, can hide a weak charge-density wave. For the sums over the Fermi surface, the phonons and their coupling were interpolated onto a much denser mesh.", "Spin fluctuations are left out, and if they are strong here they would lower the transition, or remove it."], "caution": "Some of these results are doubtful; see the notes after them.", "structure": {"cell": {"a": 10.051}, "sites": [["Co", "16e", 0.3792, 0.3792, 0.3792], ["Ga", "4a", 0, 0, 0], ["Se", "16e", 0.1387, 0.1387, 0.1387], ["Se", "16e", 0.6117, 0.6117, 0.6117]], "relaxed_in": "r²SCAN", "starting_structure": "a calculated one from the Alexandria database"}, "values": {"electron_phonon_coupling_lambda": null, "superconducting_temperature_K": null}, "ground_state": {"method": "r²SCAN", "program": "dft", "energy_above_hull_meV_per_atom": 28, "magnetic_order": "none"}, "notes_on_the_results": {"notes": ["No value is given. It is a semimetal or a poor metal, with a plasma energy of 1.4 eV in r²SCAN, whose few carriers depend too much on the functional and the mesh.", "The run's numbers follow all the same. They may be far off.", "Coupling: λ = 1.14, with 0.71 states per eV per atom at r²SCAN's Fermi level. The phonons that couple have a logarithmic mean of 12.1 meV and a root mean square of 17.7 meV, so λ⟨ω²⟩ = 358 meV². That product goes inversely as the mass of the atoms that move, so it weighs light atoms most, and compares the strength of scattering only between crystals of like masses. The highest phonon is 34.9 meV.", "Phonons under 11.1 meV give half of λ. By wavevector, the 47% of the zone that couples most strongly gives half. The three lowest of the 39 branches give 40%. By the atoms that move, Co gives 0.35, Ga gives 0.08 and Se gives 0.71.", "Transition: the isotropic Eliashberg equations give 10.2 K with an assumed repulsion of μ* = 0.13 at the phonons' root mean square energy, 12.1 K with 0.10 and 8.5 K with 0.16. McMillan's formula gives 10.4 K, and Allen and Dynes's 11.2 K.", "The anisotropic equations, which let the gap vary over the Fermi surface as it can in a clean crystal, and follow the density of states away from the Fermi level, give 9.7 K. At a quarter of that temperature, the middle 90% of the states at the Fermi level have gaps of 1.61 to 1.76 meV, a spread of 9% of their mean.", "The coupling makes the electrons 1 + λ = 2.14 times as heavy, and with that their heat capacity over the temperature is γ = 46.45 mJ/(mol K²) per formula unit. The bands alone give a plasma energy of E = 1.4 eV and a Fermi speed of v = 0.14 × 10⁶ m/s, in the mean over directions. Without defects, the London penetration depth is then ħc√(1 + λ)/E = 210 nm. Mitrović's fit gives a superconducting gap of Δ = 1.75 meV for the isotropic transition, and so a coherence length of ħv/(πΔ(1 + λ)) = 7.91 nm.", "With an eighth of the points on the mesh for the Fermi surface, λ comes out within 1%, and the transition 0.1 K lower. The full mesh's density of states is within 3% of the converged one. The phonons' own mesh wasn't refined.", "The remaining notes are on the crystal's structure and ground state.", "The ground state's Fermi level lies about 0.1 eV below a gap of about 0.5 eV, with 1 hole between them for every 13 atoms."], "on_the_method": {"known_error": "In our tests on 39 superconductors it gave 0.3 to 5.5 times the measured transition temperature, and typically 1.3 times, on 20 its λ was typically 1.5 times the value inferred from experiment, and a few metals that hardly superconduct, or don't, got transitions of up to 12 K. Those runs had passed the checks that this one failed."}}, "run_times": {"this_property": ["r²SCAN single point, 2 runs (13 atoms): 16 s (4×4×4 k-mesh) and 26 s (7×7×7 k-mesh) on 4 vCPUs (Intel Xeon).", "r²SCAN relaxation (13 atoms, 6×6×6 k-mesh, 2 steps): 12 s on 16 vCPUs (Intel Xeon).", "r²SCAN DFPT electron–phonon coupling with its ground state, Boltzmann resistivity and Eliashberg equations (13 atoms, 4×4×4 k-mesh, 2×2×2 q-mesh, 12×12×12 fine k- and q-mesh): 12 min on 60 vCPUs (Intel Xeon).", "Together these used 12 vCPU-hours."]}}